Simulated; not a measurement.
{"material": "monolayer SnS₂ on TiN(100)", "family": "contacts to monolayer semiconductors", "design": {"channel": "SnS2", "contact": "TiN", "face": null}, "system": "monolayer SnS₂ on TiN(100)", "channel": "SnS₂", "contact": "TiN", "contact_structure": "rock salt", "contact_face": "(100)", "method": "One unstrained sheet on a slab of the contact, relaxed in r²SCAN+rVV10 by our DFT code, with 0.1 eV of Gaussian smearing, from a structure that the learned potential PET-MAD had chosen and relaxed. The free sheet's HSE06 band edges, with spin–orbit shifts from r²SCAN in VASP, are placed by the electrostatic potential at the sheet's innermost atoms. The values are the cells' weighted mean.", "check_against_measurements": {"summary": "Against published spectra of 18 monolayers on clean conductors (such as those of Bruix et al.), hole barriers were 0.20 eV off (root mean square, and 0.64 at worst), and the change from one channel to another 0.13 eV off, while three monolayer transistors' electron barriers (Xing et al. and Liu et al.) were 0.16 to 0.63 eV under the calculated ones. The change from one contact to another is much less sure: in those spectra it was 0.23 eV off, no better than predicting no change (0.20), and in devices, mostly of thicker flakes that were calculated as one sheet, it was 0.34 eV off against 0.42, a gain that rests on one laboratory's series, with only 5 of 14 large calculated changes measured at half their size or more. One more measured contact gave no result, as its relaxation didn't settle. A later comparison, with one spectrum each of MoSSe, WSSe, PtTe₂, phosphorene, arsenene and PbI₂ (such as that of Sakano et al.), was worse: their hole barriers were 0.38 eV off (0.73 for phosphorene), and a change of channel 0.41 eV, against 0.73 for predicting none. Beyond those, only the dichalcogenides of Mo and W, PtSe₂, InSe and GaSe were compared. The other properties, the metallic compounds and most of the other contacts weren't.", "properties": {"electron barrier": {"bar": "missed, with an error of 0.23 eV in a change of contact in spectra, against 0.20 for predicting no change, though it met the bar in devices and, over all the spectra, for a change of channel", "least_change_taken_as_resolved": "0.45 eV"}, "hole barrier": {"bar": "missed, with an error of 0.23 eV in a change of contact in spectra, against 0.20 for predicting no change, though it met the bar in devices and, over all the spectra, for a change of channel", "least_change_taken_as_resolved": "0.45 eV"}}, "failed": {"a barrier's change between two contacts, against spectra": "an error in a change of 0.23 eV, against a bar of 0.40 and 0.20 for predicting no change, though it beat that against devices"}}, "limits": "This is an ideal, clean and static contact to an undoped sheet, unlike a metal that is evaporated straight onto one. The free sheet's edges are moved rigidly, which leaves out the contact's screening of the gap and the mixing of their states. Barriers read from transistors can be far lower. Only pure Fe, Co and Ni have spin, and no charge density wave is looked for, though a contact's free top layer can relax into one. The sheet can shift one thin slab's work function by up to about 0.3 eV.", "caution": "Some of these results are doubtful; see the notes after them.", "definitions": "The electron barrier is the sheet's conduction edge less the Fermi level, and the hole barrier the Fermi level less its valence edge. The spacing is between the two facing planes of atoms. The work of separation parts the two without letting either relax.", "free_sheet": {"structure": "1T", "lattice_A": [3.655, 3.655], "ionisation_energy_eV": 7.399, "electron_affinity_eV": 4.935}, "values": {"electron_barrier_eV": 0.133, "hole_barrier_eV": 2.33, "work_function_of_slab_underside_eV": 2.904, "vacuum_level_change_on_adding_sheet_eV": 2.157, "rigid_work_of_separation_J_per_m2": 1.125, "spacing_between_outer_planes_A": 2.698}, "cells": [{"contact_thickness": "5 planes", "contact_strains": [0.0382, -0.001], "area_A2": 138.85, "weight": 0.5, "values": {"electron_barrier_eV": 0.15, "hole_barrier_eV": 2.313, "work_function_of_slab_underside_eV": 2.904, "vacuum_level_change_on_adding_sheet_eV": 2.173, "rigid_work_of_separation_J_per_m2": 1.152, "spacing_between_outer_planes_A": 2.684}, "largest_force_eV_per_A": 0.027, "structure_from_learned_potential": {"cell_A": [[-0.0, 12.662, 0.0], [-10.966, -6.331, 0.0], [0.0, 0.0, 28.398]], "symbols": ["Sn", "S", "S", "Sn", "S", "S", "Sn", "S", "S", "Sn", "S", "S", "Sn", "S", "S", "Sn", "S", "S", "Sn", "S", "S", "Sn", "S", "S", "Sn", "S", "S", "Sn", "S", "S", "Sn", "S", "S", "Sn", "S", "S", "Ti", "Ti", "Ti", "Ti", "Ti", "Ti", "Ti", "Ti", "Ti", "Ti", "Ti", "Ti", "Ti", "Ti", "Ti", "N", "N", "N", "N", "N", "N", "N", "N", "N", "N", "N", "N", "N", "N", "N", "Ti", "Ti", "Ti", "Ti", "Ti", "Ti", "Ti", "Ti", "Ti", "Ti", "Ti", "Ti", "Ti", "Ti", "Ti", "N", "N", "N", "N", "N", "N", "N", "N", "N", "N", "N", "N", "N", "N", "N", "Ti", "Ti", "Ti", "Ti", "Ti", "Ti", "Ti", "Ti", "Ti", "Ti", "Ti", "Ti", "Ti", "Ti", "Ti", "N", "N", "N", "N", "N", "N", "N", "N", "N", "N", "N", "N", "N", "N", "N", "Ti", "Ti", "Ti", "Ti", "Ti", "Ti", "Ti", "Ti", "Ti", "Ti", "Ti", "Ti", "Ti", "Ti", "Ti", "N", "N", "N", "N", "N", "N", "N", "N", "N", "N", "N", "N", "N", "N", "N", "Ti", "Ti", "Ti", "Ti", "Ti", "Ti", "Ti", "Ti", "Ti", "Ti", "Ti", "Ti", "Ti", "Ti", "Ti", "N", "N", "N", "N", "N", "N", "N", "N", "N", "N", "N", "N", "N", "N", "N"], "positions_A": [[-15.004, 4.706, 19.871], [-15.012, 6.794, 21.398], [-13.185, 5.736, 18.412], [-11.36, 4.706, 19.868], [-11.348, 6.795, 21.393], [-9.614, 5.761, 18.361], [-13.182, 7.893, 19.994], [-13.18, 10.081, 21.338], [-11.416, 8.926, 18.403], [-15.01, 11.043, 19.823], [-15.011, 13.178, 21.182], [-13.177, 12.119, 18.197], [-9.555, 7.882, 19.91], [-9.525, 10.037, 21.302], [-7.832, 8.915, 18.297], [-11.35, 11.044, 19.82], [-11.352, 13.177, 21.188], [-9.424, 12.119, 18.238], [-13.179, 14.186, 19.674], [-13.18, 16.211, 21.246], [-11.282, 15.23, 18.212], [-5.908, 7.861, 19.736], [-5.885, 9.93, 21.253], [-4.104, 8.9, 18.209], [-7.689, 11.047, 19.816], [-7.708, 13.148, 21.292], [-5.786, 12.09, 18.368], [-9.486, 14.193, 19.748], [-9.511, 16.268, 21.256], [-7.566, 15.247, 18.306], [-5.843, 14.215, 19.922], [-5.872, 16.374, 21.306], [-3.988, 15.258, 18.407], [-7.707, 17.378, 19.814], [-7.688, 19.481, 21.282], [-5.969, 18.45, 18.23], [0.024, 0.007, 15.369], [0.003, 4.199, 15.362], [-2.192, 2.104, 15.36], [-4.406, 0.008, 15.368], [-6.572, -2.103, 15.366], [-8.724, -4.217, 15.389], [-0.026, 8.462, 15.426], [-2.194, 6.302, 15.425], [-4.388, 4.198, 15.361], [-6.626, 2.114, 15.387], [-8.813, -0.016, 15.405], [-2.193, 10.575, 15.371], [-4.362, 8.462, 15.426], [-6.538, 6.313, 15.407], [-8.778, 4.227, 15.366], [-6.581, 4.211, 15.453], [-6.545, 8.44, 15.463], [-8.744, 6.34, 15.453], [-0.0, 10.576, 15.457], [-2.192, 8.445, 15.47], [-4.367, 6.326, 15.466], [-6.603, 0.01, 15.452], [-8.768, -2.118, 15.453], [0.019, 2.099, 15.441], [-2.191, 0.02, 15.437], [-4.382, -2.085, 15.457], [-8.802, 2.109, 15.463], [-0.016, 6.327, 15.466], [-2.191, 4.19, 15.458], [-4.4, 2.099, 15.44], [-8.772, 6.331, 13.357], [-8.772, -2.11, 13.357], [0.0, 2.11, 13.357], [-2.193, 0.0, 13.357], [-4.386, -2.11, 13.357], [-6.579, 8.441, 13.357], [-8.772, 2.11, 13.357], [0.0, 6.331, 13.357], [-2.193, 4.221, 13.357], [-4.386, 2.11, 13.357], [-6.579, 0.0, 13.357], [-10.966, 4.221, 13.357], [-2.193, 8.441, 13.357], [-4.386, 6.331, 13.357], [-6.579, 4.221, 13.357], [-4.386, 4.221, 13.37], [-4.386, 8.441, 13.37], [-6.579, 6.331, 13.37], [-8.772, 4.221, 13.37], [-10.966, 2.11, 13.37], [-2.193, 6.331, 13.37], [-4.386, 0.0, 13.37], [-6.579, -2.11, 13.37], [-8.772, -4.221, 13.37], [-10.966, -6.331, 13.37], [-2.193, 10.552, 13.37], [-6.579, 2.11, 13.37], [-8.772, 0.0, 13.37], [-10.966, -2.11, 13.37], [-2.193, 2.11, 13.37], [-6.579, 6.331, 11.254], [-6.579, -2.11, 11.254], [-8.772, -4.221, 11.254], [-10.966, -6.331, 11.254], [-2.193, 10.552, 11.254], [-4.386, 8.441, 11.254], [-6.579, 2.11, 11.254], [-8.772, 0.0, 11.254], [-10.966, -2.11, 11.254], [-2.193, 2.11, 11.254], [-4.386, 0.0, 11.254], [-8.772, 4.221, 11.254], [0.0, 8.441, 11.254], [-2.193, 6.331, 11.254], [-4.386, 4.221, 11.254], [-2.193, 4.221, 11.25], [-2.193, 8.441, 11.25], [-4.386, 6.331, 11.25], [-6.579, 4.221, 11.25], [-8.772, 2.11, 11.25], [-10.966, 0.0, 11.25], [-2.193, 0.0, 11.25], [-4.386, -2.11, 11.25], [-6.579, 8.441, 11.25], [-8.772, 6.331, 11.25], [0.0, 10.552, 11.25], [-4.386, 2.11, 11.25], [-6.579, 0.0, 11.25], [-8.772, -2.11, 11.25], [0.0, 2.11, 11.25], [-4.386, 6.331, 9.155], [-4.386, -2.11, 9.155], [-6.579, 8.441, 9.155], [-8.772, 6.331, 9.155], [0.0, 10.552, 9.155], [-2.193, 8.441, 9.155], [-4.386, 2.11, 9.155], [-6.579, 0.0, 9.155], [-8.772, -2.11, 9.155], [0.0, 2.11, 9.155], [-2.193, 0.0, 9.155], [-6.579, 4.221, 9.155], [-8.772, 2.11, 9.155], [0.0, 6.331, 9.155], [-2.193, 4.221, 9.155], [0.0, 4.221, 9.142], [0.0, 8.441, 9.142], [-2.193, 6.331, 9.142], [-4.386, 4.221, 9.142], [-6.579, 2.11, 9.142], [-8.772, 0.0, 9.142], [0.0, 0.0, 9.142], [-2.193, 10.552, 9.142], [-4.386, 8.441, 9.142], [-6.579, 6.331, 9.142], [-8.772, 4.221, 9.142], [-2.193, 2.11, 9.142], [-4.386, 0.0, 9.142], [-6.579, -2.11, 9.142], [-8.772, -4.221, 9.142], [-2.193, 6.331, 7.168], [-2.193, 10.552, 7.168], [-4.386, 8.441, 7.168], [-6.579, 6.331, 7.168], [-8.772, 4.221, 7.168], [0.0, 8.441, 7.168], [-2.193, 2.11, 7.168], [-4.386, 0.0, 7.168], [-6.579, -2.11, 7.168], [-8.772, -4.221, 7.168], [0.0, 0.0, 7.168], [-4.386, 4.221, 7.168], [-6.579, 2.11, 7.168], [-8.772, 0.0, 7.168], [0.0, 4.221, 7.168], [-8.772, -2.11, 7.0], [-8.772, 2.11, 7.0], [0.0, 6.331, 7.0], [-2.193, 4.221, 7.0], [-4.386, 2.11, 7.0], [-6.579, 0.0, 7.0], [-8.772, 6.331, 7.0], [0.0, 10.552, 7.0], [-2.193, 8.441, 7.0], [-4.386, 6.331, 7.0], [-6.579, 4.221, 7.0], [0.0, 2.11, 7.0], [-2.193, 0.0, 7.0], [-4.386, -2.11, 7.0], [-6.579, 8.441, 7.0]]}, "structure_after_dft": {"cell_A": [[-0.0, 12.662, 0.0], [-10.966, -6.331, 0.0], [0.0, 0.0, 28.398]], "symbols": ["Sn", "S", "S", "Sn", "S", "S", "Sn", "S", "S", "Sn", "S", "S", "Sn", "S", "S", "Sn", "S", "S", "Sn", "S", "S", "Sn", "S", "S", "Sn", "S", "S", "Sn", "S", "S", "Sn", "S", "S", "Sn", "S", "S", "Ti", "Ti", "Ti", "Ti", "Ti", "Ti", "Ti", "Ti", "Ti", "Ti", "Ti", "Ti", "Ti", "Ti", "Ti", "N", "N", "N", "N", "N", "N", "N", "N", "N", "N", "N", "N", "N", "N", "N", "Ti", "Ti", "Ti", "Ti", "Ti", "Ti", "Ti", "Ti", "Ti", "Ti", "Ti", "Ti", "Ti", "Ti", "Ti", "N", "N", "N", "N", "N", "N", "N", "N", "N", "N", "N", "N", "N", "N", "N", "Ti", "Ti", "Ti", "Ti", "Ti", "Ti", "Ti", "Ti", "Ti", "Ti", "Ti", "Ti", "Ti", "Ti", "Ti", "N", "N", "N", "N", "N", "N", "N", "N", "N", "N", "N", "N", "N", "N", "N", "Ti", "Ti", "Ti", "Ti", "Ti", "Ti", "Ti", "Ti", "Ti", "Ti", "Ti", "Ti", "Ti", "Ti", "Ti", "N", "N", "N", "N", "N", "N", "N", "N", "N", "N", "N", "N", "N", "N", "N", "Ti", "Ti", "Ti", "Ti", "Ti", "Ti", "Ti", "Ti", "Ti", "Ti", "Ti", "Ti", "Ti", "Ti", "Ti", "N", "N", "N", "N", "N", "N", "N", "N", "N", "N", "N", "N", "N", "N", "N"], "positions_A": [[-14.992, 4.694, 19.697], [-15.016, 6.754, 21.224], [-13.178, 5.645, 18.202], [-11.358, 4.695, 19.694], [-11.333, 6.755, 21.221], [-9.652, 5.736, 18.141], [-13.175, 7.9, 19.832], [-13.174, 10.083, 21.22], [-11.401, 8.968, 18.198], [-15.001, 11.026, 19.708], [-15.02, 13.186, 21.048], [-13.172, 12.129, 18.076], [-9.567, 7.876, 19.728], [-9.494, 10.02, 21.145], [-7.829, 8.892, 18.104], [-11.348, 11.027, 19.706], [-11.328, 13.185, 21.049], [-9.411, 12.124, 18.066], [-13.173, 14.164, 19.556], [-13.174, 16.194, 21.085], [-11.283, 15.195, 18.082], [-5.916, 7.84, 19.583], [-5.856, 9.906, 21.075], [-4.095, 8.864, 18.082], [-7.677, 11.036, 19.646], [-7.687, 13.144, 21.115], [-5.736, 12.062, 18.146], [-9.466, 14.172, 19.586], [-9.528, 16.241, 21.075], [-7.554, 15.225, 18.106], [-5.818, 14.208, 19.735], [-5.89, 16.355, 21.15], [-3.987, 15.3, 18.202], [-7.706, 17.367, 19.645], [-7.698, 19.478, 21.111], [-5.967, 18.457, 18.065], [0.046, 0.007, 15.421], [0.005, 4.186, 15.406], [-2.191, 2.107, 15.406], [-4.43, 0.008, 15.419], [-6.565, -2.099, 15.408], [-8.706, -4.211, 15.445], [-0.035, 8.458, 15.465], [-2.194, 6.292, 15.471], [-4.392, 4.184, 15.406], [-6.647, 2.119, 15.444], [-8.809, -0.018, 15.46], [-2.194, 10.599, 15.422], [-4.353, 8.459, 15.466], [-6.544, 6.313, 15.461], [-8.787, 4.23, 15.408], [-6.581, 4.211, 15.443], [-6.539, 8.438, 15.45], [-8.735, 6.345, 15.438], [-0.002, 10.578, 15.45], [-2.194, 8.452, 15.466], [-4.363, 6.322, 15.452], [-6.616, 0.015, 15.437], [-8.771, -2.118, 15.443], [0.022, 2.092, 15.424], [-2.192, 0.026, 15.421], [-4.385, -2.083, 15.451], [-8.814, 2.106, 15.448], [-0.025, 6.322, 15.452], [-2.193, 4.189, 15.451], [-4.407, 2.092, 15.423], [-8.772, 6.331, 13.382], [-8.772, -2.11, 13.382], [0.0, 2.11, 13.382], [-2.193, 0.0, 13.382], [-4.386, -2.11, 13.382], [-6.579, 8.441, 13.382], [-8.772, 2.11, 13.382], [0.0, 6.331, 13.382], [-2.193, 4.221, 13.382], [-4.386, 2.11, 13.382], [-6.579, 0.0, 13.382], [-10.966, 4.221, 13.382], [-2.193, 8.441, 13.382], [-4.386, 6.331, 13.382], [-6.579, 4.221, 13.382], [-4.386, 4.221, 13.398], [-4.386, 8.441, 13.398], [-6.579, 6.331, 13.398], [-8.772, 4.221, 13.398], [-10.966, 2.11, 13.398], [-2.193, 6.331, 13.398], [-4.386, 0.0, 13.398], [-6.579, -2.11, 13.398], [-8.772, -4.221, 13.398], [-10.966, -6.331, 13.398], [-2.193, 10.552, 13.398], [-6.579, 2.11, 13.398], [-8.772, 0.0, 13.398], [-10.966, -2.11, 13.398], [-2.193, 2.11, 13.398], [-6.579, 6.331, 11.268], [-6.579, -2.11, 11.268], [-8.772, -4.221, 11.268], [-10.966, -6.331, 11.268], [-2.193, 10.552, 11.268], [-4.386, 8.441, 11.268], [-6.579, 2.11, 11.268], [-8.772, 0.0, 11.268], [-10.966, -2.11, 11.268], [-2.193, 2.11, 11.268], [-4.386, 0.0, 11.268], [-8.772, 4.221, 11.268], [0.0, 8.441, 11.268], [-2.193, 6.331, 11.268], [-4.386, 4.221, 11.268], [-2.193, 4.221, 11.282], [-2.193, 8.441, 11.282], [-4.386, 6.331, 11.282], [-6.579, 4.221, 11.282], [-8.772, 2.11, 11.282], [-10.966, 0.0, 11.282], [-2.193, 0.0, 11.282], [-4.386, -2.11, 11.282], [-6.579, 8.441, 11.282], [-8.772, 6.331, 11.282], [0.0, 10.552, 11.282], [-4.386, 2.11, 11.282], [-6.579, 0.0, 11.282], [-8.772, -2.11, 11.282], [0.0, 2.11, 11.282], [-4.386, 6.331, 9.192], [-4.386, -2.11, 9.192], [-6.579, 8.441, 9.192], [-8.772, 6.331, 9.192], [0.0, 10.552, 9.192], [-2.193, 8.441, 9.192], [-4.386, 2.11, 9.192], [-6.579, 0.0, 9.192], [-8.772, -2.11, 9.192], [0.0, 2.11, 9.192], [-2.193, 0.0, 9.192], [-6.579, 4.221, 9.192], [-8.772, 2.11, 9.192], [0.0, 6.331, 9.192], [-2.193, 4.221, 9.192], [0.0, 4.221, 9.172], [0.0, 8.441, 9.172], [-2.193, 6.331, 9.172], [-4.386, 4.221, 9.172], [-6.579, 2.11, 9.172], [-8.772, 0.0, 9.172], [0.0, 0.0, 9.172], [-2.193, 10.552, 9.172], [-4.386, 8.441, 9.172], [-6.579, 6.331, 9.172], [-8.772, 4.221, 9.172], [-2.193, 2.11, 9.172], [-4.386, 0.0, 9.172], [-6.579, -2.11, 9.172], [-8.772, -4.221, 9.172], [-2.193, 6.331, 7.198], [-2.193, 10.552, 7.198], [-4.386, 8.441, 7.198], [-6.579, 6.331, 7.198], [-8.772, 4.221, 7.198], [0.0, 8.441, 7.198], [-2.193, 2.11, 7.198], [-4.386, 0.0, 7.198], [-6.579, -2.11, 7.198], [-8.772, -4.221, 7.198], [0.0, 0.0, 7.198], [-4.386, 4.221, 7.198], [-6.579, 2.11, 7.198], [-8.772, 0.0, 7.198], [0.0, 4.221, 7.198], [-8.772, -2.11, 7.039], [-8.772, 2.11, 7.039], [0.0, 6.331, 7.039], [-2.193, 4.221, 7.039], [-4.386, 2.11, 7.039], [-6.579, 0.0, 7.039], [-8.772, 6.331, 7.039], [0.0, 10.552, 7.039], [-2.193, 8.441, 7.039], [-4.386, 6.331, 7.039], [-6.579, 4.221, 7.039], [0.0, 2.11, 7.039], [-2.193, 0.0, 7.039], [-4.386, -2.11, 7.039], [-6.579, 8.441, 7.039]]}}, {"contact_thickness": "6 planes", "contact_strains": [0.0382, -0.001], "area_A2": 138.85, "weight": 0.5, "values": {"electron_barrier_eV": 0.116, "hole_barrier_eV": 2.347, "work_function_of_slab_underside_eV": 2.904, "vacuum_level_change_on_adding_sheet_eV": 2.142, "rigid_work_of_separation_J_per_m2": 1.098, "spacing_between_outer_planes_A": 2.711}, "largest_force_eV_per_A": 0.036, "structure_from_learned_potential": {"cell_A": [[-0.0, 12.662, 0.0], [-10.966, -6.331, 0.0], [0.0, 0.0, 30.513]], "symbols": ["Sn", "S", "S", "Sn", "S", "S", "Sn", "S", "S", "Sn", "S", "S", "Sn", "S", "S", "Sn", "S", "S", "Sn", "S", "S", "Sn", "S", "S", "Sn", "S", "S", "Sn", "S", "S", "Sn", "S", "S", "Sn", "S", "S", "Ti", "Ti", "Ti", "Ti", "Ti", "Ti", "Ti", "Ti", "Ti", "Ti", "Ti", "Ti", "Ti", "Ti", "Ti", "N", "N", "N", "N", "N", "N", "N", "N", "N", "N", "N", "N", "N", "N", "N", "Ti", "Ti", "Ti", "Ti", "Ti", "Ti", "Ti", "Ti", "Ti", "Ti", "Ti", "Ti", "Ti", "Ti", "Ti", "N", "N", "N", "N", "N", "N", "N", "N", "N", "N", "N", "N", "N", "N", "N", "Ti", "Ti", "Ti", "Ti", "Ti", "Ti", "Ti", "Ti", "Ti", "Ti", "Ti", "Ti", "Ti", "Ti", "Ti", "N", "N", "N", "N", "N", "N", "N", "N", "N", "N", "N", "N", "N", "N", "N", "Ti", "Ti", "Ti", "Ti", "Ti", "Ti", "Ti", "Ti", "Ti", "Ti", "Ti", "Ti", "Ti", "Ti", "Ti", "N", "N", "N", "N", "N", "N", "N", "N", "N", "N", "N", "N", "N", "N", "N", "Ti", "Ti", "Ti", "Ti", "Ti", "Ti", "Ti", "Ti", "Ti", "Ti", "Ti", "Ti", "Ti", "Ti", "Ti", "N", "N", "N", "N", "N", "N", "N", "N", "N", "N", "N", "N", "N", "N", "N", "Ti", "Ti", "Ti", "Ti", "Ti", "Ti", "Ti", "Ti", "Ti", "Ti", "Ti", "Ti", "Ti", "Ti", "Ti", "N", "N", "N", "N", "N", "N", "N", "N", "N", "N", "N", "N", "N", "N", "N"], "positions_A": [[-9.537, 7.879, 22.033], [-9.507, 10.036, 23.422], [-7.812, 8.913, 20.421], [-5.891, 7.859, 21.859], [-5.866, 9.931, 23.372], [-4.089, 8.897, 20.328], [-7.671, 11.045, 21.934], [-7.689, 13.146, 23.407], [-5.768, 12.089, 20.482], [-9.468, 14.191, 21.864], [-9.494, 16.264, 23.374], [-7.549, 15.246, 20.423], [-4.02, 11.034, 21.985], [-4.028, 13.121, 23.513], [-2.198, 12.065, 20.529], [-5.824, 14.211, 22.036], [-5.852, 16.369, 23.424], [-3.968, 15.254, 20.524], [-7.689, 17.375, 21.936], [-7.67, 19.478, 23.405], [-5.952, 18.445, 20.354], [-0.375, 11.034, 21.986], [-0.365, 13.122, 23.512], [1.373, 12.088, 20.482], [-2.198, 14.221, 22.112], [-2.196, 16.409, 23.455], [-0.429, 15.254, 20.523], [-4.027, 17.372, 21.94], [-4.027, 19.506, 23.302], [-2.196, 18.446, 20.316], [-0.366, 17.373, 21.938], [-0.368, 19.505, 23.304], [1.558, 18.447, 20.355], [-2.196, 20.514, 21.792], [-2.198, 22.54, 23.363], [-0.302, 21.558, 20.33], [0.023, 0.008, 17.479], [0.003, 4.198, 17.473], [-2.193, 2.104, 17.471], [-4.407, 0.008, 17.48], [-6.572, -2.103, 17.478], [-8.724, -4.217, 17.498], [-0.024, 8.462, 17.536], [-2.192, 6.303, 17.534], [-4.388, 4.199, 17.473], [-6.626, 2.114, 17.499], [-8.812, -0.017, 17.517], [-2.192, 10.576, 17.483], [-4.361, 8.462, 17.536], [-6.538, 6.314, 17.517], [-8.778, 4.229, 17.478], [-6.58, 4.212, 17.568], [-6.545, 8.44, 17.577], [-8.744, 6.34, 17.567], [-0.0, 10.577, 17.571], [-2.19, 8.446, 17.584], [-4.367, 6.326, 17.581], [-6.603, 0.01, 17.567], [-8.768, -2.119, 17.568], [0.019, 2.1, 17.555], [-2.192, 0.02, 17.551], [-4.382, -2.085, 17.571], [-8.801, 2.11, 17.577], [-0.014, 6.326, 17.58], [-2.191, 4.191, 17.572], [-4.401, 2.1, 17.556], [-8.772, 6.331, 15.468], [-8.772, -2.11, 15.468], [0.0, 2.11, 15.468], [-2.193, 0.0, 15.468], [-4.386, -2.11, 15.468], [-6.579, 8.441, 15.468], [-8.772, 2.11, 15.468], [0.0, 6.331, 15.468], [-2.193, 4.221, 15.468], [-4.386, 2.11, 15.468], [-6.579, 0.0, 15.468], [-10.966, 4.221, 15.468], [-2.193, 8.441, 15.468], [-4.386, 6.331, 15.468], [-6.579, 4.221, 15.468], [-4.386, 4.221, 15.487], [-4.386, 8.441, 15.487], [-6.579, 6.331, 15.487], [-8.772, 4.221, 15.487], [-10.966, 2.11, 15.487], [-2.193, 6.331, 15.487], [-4.386, 0.0, 15.487], [-6.579, -2.11, 15.487], [-8.772, -4.221, 15.487], [-10.966, -6.331, 15.487], [-2.193, 10.552, 15.487], [-6.579, 2.11, 15.487], [-8.772, 0.0, 15.487], [-10.966, -2.11, 15.487], [-2.193, 2.11, 15.487], [-6.579, 6.331, 13.39], [-6.579, -2.11, 13.39], [-8.772, -4.221, 13.39], [-10.966, -6.331, 13.39], [-2.193, 10.552, 13.39], [-4.386, 8.441, 13.39], [-6.579, 2.11, 13.39], [-8.772, 0.0, 13.39], [-10.966, -2.11, 13.39], [-2.193, 2.11, 13.39], [-4.386, 0.0, 13.39], [-8.772, 4.221, 13.39], [0.0, 8.441, 13.39], [-2.193, 6.331, 13.39], [-4.386, 4.221, 13.39], [-2.193, 4.221, 13.343], [-2.193, 8.441, 13.343], [-4.386, 6.331, 13.343], [-6.579, 4.221, 13.343], [-8.772, 2.11, 13.343], [-10.966, 0.0, 13.343], [-2.193, 0.0, 13.343], [-4.386, -2.11, 13.343], [-6.579, 8.441, 13.343], [-8.772, 6.331, 13.343], [0.0, 10.552, 13.343], [-4.386, 2.11, 13.343], [-6.579, 0.0, 13.343], [-8.772, -2.11, 13.343], [0.0, 2.11, 13.343], [-4.386, 6.331, 11.232], [-4.386, -2.11, 11.232], [-6.579, 8.441, 11.232], [-8.772, 6.331, 11.232], [0.0, 10.552, 11.232], [-2.193, 8.441, 11.232], [-4.386, 2.11, 11.232], [-6.579, 0.0, 11.232], [-8.772, -2.11, 11.232], [0.0, 2.11, 11.232], [-2.193, 0.0, 11.232], [-6.579, 4.221, 11.232], [-8.772, 2.11, 11.232], [0.0, 6.331, 11.232], [-2.193, 4.221, 11.232], [0.0, 4.221, 11.271], [0.0, 8.441, 11.271], [-2.193, 6.331, 11.271], [-4.386, 4.221, 11.271], [-6.579, 2.11, 11.271], [-8.772, 0.0, 11.271], [0.0, 0.0, 11.271], [-2.193, 10.552, 11.271], [-4.386, 8.441, 11.271], [-6.579, 6.331, 11.271], [-8.772, 4.221, 11.271], [-2.193, 2.11, 11.271], [-4.386, 0.0, 11.271], [-6.579, -2.11, 11.271], [-8.772, -4.221, 11.271], [-2.193, 6.331, 9.156], [-2.193, 10.552, 9.156], [-4.386, 8.441, 9.156], [-6.579, 6.331, 9.156], [-8.772, 4.221, 9.156], [0.0, 8.441, 9.156], [-2.193, 2.11, 9.156], [-4.386, 0.0, 9.156], [-6.579, -2.11, 9.156], [-8.772, -4.221, 9.156], [0.0, 0.0, 9.156], [-4.386, 4.221, 9.156], [-6.579, 2.11, 9.156], [-8.772, 0.0, 9.156], [0.0, 4.221, 9.156], [-8.772, -2.11, 9.138], [-8.772, 2.11, 9.138], [0.0, 6.331, 9.138], [-2.193, 4.221, 9.138], [-4.386, 2.11, 9.138], [-6.579, 0.0, 9.138], [-8.772, 6.331, 9.138], [0.0, 10.552, 9.138], [-2.193, 8.441, 9.138], [-4.386, 6.331, 9.138], [-6.579, 4.221, 9.138], [0.0, 2.11, 9.138], [-2.193, 0.0, 9.138], [-4.386, -2.11, 9.138], [-6.579, 8.441, 9.138], [0.0, 6.331, 7.168], [0.0, 10.552, 7.168], [-2.193, 8.441, 7.168], [-4.386, 6.331, 7.168], [-6.579, 4.221, 7.168], [-8.772, 2.11, 7.168], [0.0, 2.11, 7.168], [-2.193, 0.0, 7.168], [-4.386, -2.11, 7.168], [-6.579, 8.441, 7.168], [-8.772, 6.331, 7.168], [-2.193, 4.221, 7.168], [-4.386, 2.11, 7.168], [-6.579, 0.0, 7.168], [-8.772, -2.11, 7.168], [-6.579, -2.11, 7.0], [-6.579, 2.11, 7.0], [-8.772, 0.0, 7.0], [0.0, 4.221, 7.0], [-2.193, 2.11, 7.0], [-4.386, 0.0, 7.0], [-6.579, 6.331, 7.0], [-8.772, 4.221, 7.0], [0.0, 8.441, 7.0], [-2.193, 6.331, 7.0], [-4.386, 4.221, 7.0], [-8.772, -4.221, 7.0], [0.0, 0.0, 7.0], [-2.193, 10.552, 7.0], [-4.386, 8.441, 7.0]]}, "structure_after_dft": {"cell_A": [[-0.0, 12.662, 0.0], [-10.966, -6.331, 0.0], [0.0, 0.0, 30.513]], "symbols": ["Sn", "S", "S", "Sn", "S", "S", "Sn", "S", "S", "Sn", "S", "S", "Sn", "S", "S", "Sn", "S", "S", "Sn", "S", "S", "Sn", "S", "S", "Sn", "S", "S", "Sn", "S", "S", "Sn", "S", "S", "Sn", "S", "S", "Ti", "Ti", "Ti", "Ti", "Ti", "Ti", "Ti", "Ti", "Ti", "Ti", "Ti", "Ti", "Ti", "Ti", "Ti", "N", "N", "N", "N", "N", "N", "N", "N", "N", "N", "N", "N", "N", "N", "N", "Ti", "Ti", "Ti", "Ti", "Ti", "Ti", "Ti", "Ti", "Ti", "Ti", "Ti", "Ti", "Ti", "Ti", "Ti", "N", "N", "N", "N", "N", "N", "N", "N", "N", "N", "N", "N", "N", "N", "N", "Ti", "Ti", "Ti", "Ti", "Ti", "Ti", "Ti", "Ti", "Ti", "Ti", "Ti", "Ti", "Ti", "Ti", "Ti", "N", "N", "N", "N", "N", "N", "N", "N", "N", "N", "N", "N", "N", "N", "N", "Ti", "Ti", "Ti", "Ti", "Ti", "Ti", "Ti", "Ti", "Ti", "Ti", "Ti", "Ti", "Ti", "Ti", "Ti", "N", "N", "N", "N", "N", "N", "N", "N", "N", "N", "N", "N", "N", "N", "N", "Ti", "Ti", "Ti", "Ti", "Ti", "Ti", "Ti", "Ti", "Ti", "Ti", "Ti", "Ti", "Ti", "Ti", "Ti", "N", "N", "N", "N", "N", "N", "N", "N", "N", "N", "N", "N", "N", "N", "N", "Ti", "Ti", "Ti", "Ti", "Ti", "Ti", "Ti", "Ti", "Ti", "Ti", "Ti", "Ti", "Ti", "Ti", "Ti", "N", "N", "N", "N", "N", "N", "N", "N", "N", "N", "N", "N", "N", "N", "N"], "positions_A": [[-9.546, 7.88, 21.859], [-9.469, 10.02, 23.276], [-7.808, 8.895, 20.236], [-5.895, 7.844, 21.709], [-5.846, 9.912, 23.204], [-4.076, 8.873, 20.209], [-7.66, 11.039, 21.769], [-7.669, 13.147, 23.236], [-5.719, 12.074, 20.281], [-9.455, 14.175, 21.709], [-9.505, 16.243, 23.204], [-7.543, 15.226, 20.236], [-4.009, 11.029, 21.833], [-4.032, 13.102, 23.352], [-2.192, 12.012, 20.353], [-5.804, 14.211, 21.858], [-5.881, 16.35, 23.275], [-3.959, 15.282, 20.347], [-7.691, 17.37, 21.769], [-7.681, 19.478, 23.236], [-5.949, 18.451, 20.195], [-0.376, 11.029, 21.833], [-0.352, 13.102, 23.353], [1.334, 12.075, 20.281], [-2.192, 14.232, 21.968], [-2.192, 16.405, 23.355], [-0.425, 15.282, 20.347], [-4.019, 17.363, 21.842], [-4.038, 19.527, 23.18], [-2.192, 18.452, 20.204], [-0.365, 17.363, 21.842], [-0.347, 19.527, 23.18], [1.564, 18.451, 20.195], [-2.193, 20.496, 21.68], [-2.192, 22.525, 23.217], [-0.31, 21.535, 20.209], [0.041, 0.008, 17.525], [0.001, 4.191, 17.513], [-2.194, 2.105, 17.511], [-4.428, 0.008, 17.525], [-6.568, -2.099, 17.514], [-8.712, -4.211, 17.546], [-0.028, 8.458, 17.569], [-2.193, 6.298, 17.574], [-4.388, 4.192, 17.513], [-6.64, 2.12, 17.546], [-8.808, -0.019, 17.563], [-2.193, 10.595, 17.524], [-4.357, 8.458, 17.568], [-6.543, 6.313, 17.563], [-8.784, 4.232, 17.514], [-6.584, 4.212, 17.555], [-6.539, 8.439, 17.559], [-8.737, 6.344, 17.548], [-0.003, 10.578, 17.562], [-2.193, 8.449, 17.573], [-4.364, 6.323, 17.563], [-6.615, 0.012, 17.548], [-8.768, -2.119, 17.555], [0.023, 2.094, 17.538], [-2.193, 0.025, 17.536], [-4.383, -2.084, 17.562], [-8.813, 2.108, 17.559], [-0.022, 6.323, 17.563], [-2.193, 4.191, 17.563], [-4.41, 2.094, 17.538], [-8.772, 6.331, 15.49], [-8.772, -2.11, 15.49], [0.0, 2.11, 15.49], [-2.193, 0.0, 15.49], [-4.386, -2.11, 15.49], [-6.579, 8.441, 15.49], [-8.772, 2.11, 15.49], [0.0, 6.331, 15.49], [-2.193, 4.221, 15.49], [-4.386, 2.11, 15.49], [-6.579, 0.0, 15.49], [-10.966, 4.221, 15.49], [-2.193, 8.441, 15.49], [-4.386, 6.331, 15.49], [-6.579, 4.221, 15.49], [-4.386, 4.221, 15.525], [-4.386, 8.441, 15.525], [-6.579, 6.331, 15.525], [-8.772, 4.221, 15.525], [-10.966, 2.11, 15.525], [-2.193, 6.331, 15.525], [-4.386, 0.0, 15.525], [-6.579, -2.11, 15.525], [-8.772, -4.221, 15.525], [-10.966, -6.331, 15.525], [-2.193, 10.552, 15.525], [-6.579, 2.11, 15.525], [-8.772, 0.0, 15.525], [-10.966, -2.11, 15.525], [-2.193, 2.11, 15.525], [-6.579, 6.331, 13.414], [-6.579, -2.11, 13.414], [-8.772, -4.221, 13.414], [-10.966, -6.331, 13.414], [-2.193, 10.552, 13.414], [-4.386, 8.441, 13.414], [-6.579, 2.11, 13.414], [-8.772, 0.0, 13.414], [-10.966, -2.11, 13.414], [-2.193, 2.11, 13.414], [-4.386, 0.0, 13.414], [-8.772, 4.221, 13.414], [0.0, 8.441, 13.414], [-2.193, 6.331, 13.414], [-4.386, 4.221, 13.414], [-2.193, 4.221, 13.38], [-2.193, 8.441, 13.38], [-4.386, 6.331, 13.38], [-6.579, 4.221, 13.38], [-8.772, 2.11, 13.38], [-10.966, 0.0, 13.38], [-2.193, 0.0, 13.38], [-4.386, -2.11, 13.38], [-6.579, 8.441, 13.38], [-8.772, 6.331, 13.38], [0.0, 10.552, 13.38], [-4.386, 2.11, 13.38], [-6.579, 0.0, 13.38], [-8.772, -2.11, 13.38], [0.0, 2.11, 13.38], [-4.386, 6.331, 11.282], [-4.386, -2.11, 11.282], [-6.579, 8.441, 11.282], [-8.772, 6.331, 11.282], [0.0, 10.552, 11.282], [-2.193, 8.441, 11.282], [-4.386, 2.11, 11.282], [-6.579, 0.0, 11.282], [-8.772, -2.11, 11.282], [0.0, 2.11, 11.282], [-2.193, 0.0, 11.282], [-6.579, 4.221, 11.282], [-8.772, 2.11, 11.282], [0.0, 6.331, 11.282], [-2.193, 4.221, 11.282], [0.0, 4.221, 11.323], [0.0, 8.441, 11.323], [-2.193, 6.331, 11.323], [-4.386, 4.221, 11.323], [-6.579, 2.11, 11.323], [-8.772, 0.0, 11.323], [0.0, 0.0, 11.323], [-2.193, 10.552, 11.323], [-4.386, 8.441, 11.323], [-6.579, 6.331, 11.323], [-8.772, 4.221, 11.323], [-2.193, 2.11, 11.323], [-4.386, 0.0, 11.323], [-6.579, -2.11, 11.323], [-8.772, -4.221, 11.323], [-2.193, 6.331, 9.227], [-2.193, 10.552, 9.227], [-4.386, 8.441, 9.227], [-6.579, 6.331, 9.227], [-8.772, 4.221, 9.227], [0.0, 8.441, 9.227], [-2.193, 2.11, 9.227], [-4.386, 0.0, 9.227], [-6.579, -2.11, 9.227], [-8.772, -4.221, 9.227], [0.0, 0.0, 9.227], [-4.386, 4.221, 9.227], [-6.579, 2.11, 9.227], [-8.772, 0.0, 9.227], [0.0, 4.221, 9.227], [-8.772, -2.11, 9.19], [-8.772, 2.11, 9.19], [0.0, 6.331, 9.19], [-2.193, 4.221, 9.19], [-4.386, 2.11, 9.19], [-6.579, 0.0, 9.19], [-8.772, 6.331, 9.19], [0.0, 10.552, 9.19], [-2.193, 8.441, 9.19], [-4.386, 6.331, 9.19], [-6.579, 4.221, 9.19], [0.0, 2.11, 9.19], [-2.193, 0.0, 9.19], [-4.386, -2.11, 9.19], [-6.579, 8.441, 9.19], [0.0, 6.331, 7.229], [0.0, 10.552, 7.229], [-2.193, 8.441, 7.229], [-4.386, 6.331, 7.229], [-6.579, 4.221, 7.229], [-8.772, 2.11, 7.229], [0.0, 2.11, 7.229], [-2.193, 0.0, 7.229], [-4.386, -2.11, 7.229], [-6.579, 8.441, 7.229], [-8.772, 6.331, 7.229], [-2.193, 4.221, 7.229], [-4.386, 2.11, 7.229], [-6.579, 0.0, 7.229], [-8.772, -2.11, 7.229], [-6.579, -2.11, 7.069], [-6.579, 2.11, 7.069], [-8.772, 0.0, 7.069], [0.0, 4.221, 7.069], [-2.193, 2.11, 7.069], [-4.386, 0.0, 7.069], [-6.579, 6.331, 7.069], [-8.772, 4.221, 7.069], [0.0, 8.441, 7.069], [-2.193, 6.331, 7.069], [-4.386, 4.221, 7.069], [-8.772, -4.221, 7.069], [0.0, 0.0, 7.069], [-2.193, 10.552, 7.069], [-4.386, 8.441, 7.069]]}}], "notes_on_the_results": {"notes": ["in the slab's own method the sheet's conduction edge lies at −0.10 eV from the Fermi level, so with 0.1 eV of smearing electrons enter that band and hold the Fermi level there; the electron barrier uses HSE06's edge with its spin–orbit shift, which lies at +0.23 eV from that one", "the sheet is chemically bound, by over 1 J/m², so mixed states may lie in its gap, and the barriers only say where the free sheet's edges would lie"]}, "run_times": ["starting structure from the learned potential PET-MAD, 2 runs (186 to 216 atoms): 63 to 103 s each on 16 vCPUs (Intel Xeon).", "r²SCAN+rVV10 relaxation in our DFT code, 2 runs (186 to 216 atoms): 994 to 1,081 s each on 60 vCPUs (AMD EPYC, Intel Xeon).", "r²SCAN+rVV10 single point in our DFT code, 2 runs (186 to 216 atoms): 225 to 432 s each on 60 vCPUs (AMD EPYC, Intel Xeon).", "r²SCAN+rVV10 single points on the whole and its two parts in our DFT code, 2 runs (186 to 216 atoms): 530 to 586 s each on 60 vCPUs (AMD EPYC)."]}